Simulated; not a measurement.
{"series": "Selective deposition: a molecule's loss from a layer of SiMe₂(NMe₂)₂ [bis(dimethylamino)dimethylsilane] on bare TiN(100), by each co-reactant", "what_changes": "the co-reactant", "about": "These values are gathered from the members' own records, and the series may have further members that aren't given here. A pair of members is compared in the methods that have both. The methods disagree on it if two put it in opposite orders, each by more than any stated margin, and it's otherwise too close to tell if one is within that margin. Signs are counted likewise. A percentage is null where the mean size is within the margin. Agreement between methods doesn't show that they're right.", "quantities": [{"quantity": "the energy of the fastest reaction's top, from the reactants, in eV", "methods_and_checks": ["Each member is the first loss from one small, full layer, of a molecule from its better-held half (or of the nearest pairs, for a disulfide). A molecule's going back as it came is left out of the losses by heat. Which sorts were searched depends on what lies near those molecules, such as a proton of the face's, so a difference between members may be their packings' doing. A lower path, or another reaction altogether, may exist. Plane-wave PAW DFT on slabs in the DFT code. Learned potentials proposed the structures, r²SCAN+rVV10 converged them, and any other method is a single point on those. Energies have no zero-point terms. The fastest of the searched reactions is taken for each member, by transition-state theory at 250 °C and 10 Pa, so its sort can change along the series. No rate can exceed the gas's collisions with a site. A star marks what is bound to the surface, and an amorphous face is one small patch, whose sites may not be typical. A product can fall back until its by-product leaves, or until a further step uses it up, which is assumed to take a second. An H atom that splits off an arriving molecule on a metal is assumed not to return. This method's transition states missed our check against measurements: r²SCAN+rVV10 put 18 of 19, mostly of small molecules on silicon and metals, lower against the gas than experiments do, and was off by 0.38 eV on average (76% of their mean size, or 3.7 decades in a rate at 250 °C), and rev-vdW-DF2 by 0.30 eV (59%). A second check judged r²SCAN+rVV10's mean errors by pass marks that we fixed beforehand. Its measurements are mostly of small molecules, and its desorptions mostly of weakly bound ones, near 200 K. The 55 free-energy barriers to desorption from metals were 22% off, mostly too high, which passes, but is no better than guessing one value for all (rev-vdW-DF2 was 30% off, mostly too low, and misses). Without Au and Ag r²SCAN+rVV10's error is 32%, which would miss. The 31 on bare oxides and graphite were 18% off, which passes (rev-vdW-DF2 was 29% off, and misses). The 20 prefactors of desorption were 1.5 decades off, mostly too high, which only just passes, but is no better than guessing one value for all. The 16 free-energy barriers to a first reaction on metals were 26% off, mostly too low, which misses (rev-vdW-DF2 was 26% off, mostly too low, and misses). The 14 free-energy barriers to a layer's decomposition on metals were 51% off, mostly too high, which misses, and is no better than guessing one value for all (rev-vdW-DF2 was 50% off, and misses). The worst was four times too high, in a perfect layer that left its fragments no free site, and 3 more layers gave no value. The 10 chances that a precursor reacts at a collision were 4.2 decades off, too high in 8, which misses, and is no better than guessing one value for all (rev-vdW-DF2 was 4.0 decades off, too high in 8, and misses). About half of those references are our estimates from the dose that saturates a face, whereas the calculation is for its best site. The 12 chances that H₂ or CH₄ reacts at a collision with a metal were 1.6 decades off, too high in 12, which passes (rev-vdW-DF2 was 1.0 decades off, too high in 10, and passes). The 43 full layers' densities were 27% off, which misses. On metals the outcome was right for 42 of 43 molecules that react on heating, and 18 of 27 that leave whole, which misses. Another 5 of its slowest cases hadn't ended. No rate was checked for a precursor of Mo, Ru or Hf, on a native oxide, or for any precursor on a layer. These are calculated steps on ideal slabs, and no forecast of whether or where a film grows, even where the methods agree. A rule that we built on such steps called 22 of 50 published cases of selective deposition rightly (44%), where always saying “no selectivity” gets 25."], "members": [{"member": "H₂ [hydrogen]", "note": "C₄H₁₂NSi* + H₂ → C₄H₁₃NSi + H*. Bonds other than its own changed too, and the energies include that. Its cell is the wider one.", "r²SCAN+rVV10": 2.3, "rev-vdW-DF2": 2.22, "optB88-vdW": 2.23}]}, {"quantity": "the fastest reaction's effective free-energy barrier G at 250 °C and 10 Pa, in eV, such that its rate for a site is (kT/h) exp(−G/kT)"}]}